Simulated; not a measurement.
{"formula": "K4Au6S5", "space_group": "P-62c", "property": "large polarons", "method": {"name": "r²SCAN+rVV10, by Fröhlich's model and Feynman's solution of it, from the band masses, the Born charges and the vibrations at Γ, with the response to a field in r²SCAN", "program": "dft", "known_error": "In our tests on six simple semiconductors and halides, the electrons' coupling lay within 20% of the value that follows from measurements in five (listed by Devreese, arXiv:cond-mat/0004497) and was half of it in CuCl (whose measured phonon we took from memory), and holes, edges of d or f bands and compounds of Pb, Bi or Po weren't tested."}, "notes": ["Spin–orbit coupling is left out. Where an edge is made of the levels of Au, other than s levels, it can change that carrier's mass severalfold, and the other values change with the mass.", "Masses are in electron masses, at the polar phonons' energy from each band edge, and α is the Fröhlich coupling. The model leaves out short-range forces, which can trap a carrier whatever its α.", "The remaining notes are on the crystal's structure and ground state.", "The gap in r²SCAN+rVV10 is typically 20 to 30% too narrow, by our tests.", "With spin–orbit coupling a gap in r²SCAN+rVV10 is usually too narrow, so it needn't be nearer the real one than the gap without."], "caution": "The crystal's structure or ground state is in some doubt; see the notes after the results.", "structure": {"cell": {"a": 9.542, "c": 9.824}, "sites": [["K", "2a", 0, 0, 0], ["K", "6h", 0.0653, 0.4188, 0.25], ["Au", "12i", 0.1636, 0.717, 0.584], ["S", "4f", "1/3", "2/3", 0.0526], ["S", "6h", 0.2538, 0.2261, 0.25]], "relaxed_in": "r²SCAN+rVV10", "starting_structure": "a measured one from the Crystallography Open Database"}, "values": {"electron_frohlich_coupling": 1.12, "electron_polaron_binding_meV": 20, "electron_polaron_mass_m_e": 0.38, "hole_frohlich_coupling": 3.89, "hole_polaron_binding_meV": 72, "hole_polaron_mass_m_e": 13, "mean_longitudinal_polar_phonon_meV": 18}, "ground_state": {"method": "r²SCAN+rVV10", "program": "dft", "energy_above_hull_meV_per_atom": 0, "magnetic_order": "none"}, "notes_on_the_results": {"notes": ["ε∞ is 4.96 and ε₀ is 7.53, and 1/ε∞ − 1/ε₀, as a mean over directions, is 0.0687. The longitudinal polar modes that screen most lie between 11 and 42 meV. One mean stands for them only roughly.", "Electrons, at Γ: the conductivity mass is 0.31, and α uses ⟨√m⟩² = 0.32. Summed over the polar modes, α is 1.12, and with a mean phonon of 18 meV the length √(ħ/2mω) is 26.0 Å. The polaron is bound by 19.9 meV, and its mass is 0.38.", "Holes, at Γ: the conductivity mass is 4.6, and α uses ⟨√m⟩² = 3.9, over 2 bands. Summed over the polar modes, α is 3.89, and with a mean phonon of 18 meV the length √(ħ/2mω) is 7.5 Å. The polaron is bound by 72.1 meV, and its mass is 13. With the band's anisotropy, the coupling is taken to add to the polaron's mass as α = 4.33 would in a round band. The bands' mixing, which is left out, would make the polaron heavier. By direction and band, the masses run from about 1.7 to 8.7 or more, so one mass stands for them only roughly.", "The remaining notes are on the crystal's structure and ground state.", "Learned potentials relaxed some other structures of this formula and put them higher, and DFT didn't calculate them, so one may still be lower.", "The ground state's band edges weren't searched for again with spin–orbit coupling, so its gap with that may be too wide."]}, "run_times": {"this_property": ["r²SCAN+rVV10 finite-difference Γ-point phonons with their ground state (30 atoms, 3×3×3 k-mesh): 13 s on one H100 GPU.", "r²SCAN DFPT permittivity and Born charges with their ground state (30 atoms, 3×3×3 k-mesh, further k-points of its own for the field's response): 7 s on one H100 GPU.", "r²SCAN+rVV10 single point with band energies (30 atoms, 3×3×3 k-mesh, bands at 42 k-points): 28 s on 16 vCPUs (AMD EPYC).", "Together these used 7.5 vCPU-minutes and 20 s of an H100."]}}